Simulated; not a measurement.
{"formula": "Mo3Si", "space_group": "Pm-3n", "property": "relaxed structure and ground state", "method": {"name": "HSEsol", "program": "dft", "in_general": "The crystal is relaxed with density functional theory in a plane-wave PAW code, using HSEsol, a hybrid of PBEsol with a quarter of exact exchange at short range, with spin. DFT starts from a learned potential's guess (PET-MAD or PET-OMat) where that lies near the starting structure, and from the starting structure too where the guess goes far. A few collinear magnetic orders are tried wherever a moment survives, and the relaxation keeps the starting symmetry unless such an order lowers it. All this is at 0 K, for perfectly ordered crystals, without zero-point energy, spin–orbit coupling, a Hubbard U or long-range dispersion forces. Here r²SCAN relaxes each crystal first and searches its magnetic orders. HSEsol then relaxes it again on a coarser k-mesh, and its energy is corrected to the usual mesh by the change that r²SCAN shows between the two. In HSE06, where we tested it, that leaves an error of about 2 meV per atom in an insulator, and up to 20 in a metal. Where both functionals give a crystal no moments and a gap of over 0.15 eV, and r²SCAN shows that the coarser mesh displaces its structure, that is corrected in the same way.", "caveats": ["HSEsol keeps HSE06's screening length, which HSE06's authors chose partly by its agreement with 13 solids' measured band gaps."]}, "notes": ["HSEsol began from r²SCAN's result, and ran on a coarser k-mesh. Its energy is corrected to the usual mesh by the change that r²SCAN shows between the two, which in a metal leaves it uncertain by 5 to 20 meV per atom."], "values": {"volume_Å3_per_atom": 14.08, "density_g_per_cm3": 9.32, "formation_energy_eV_per_atom": -0.37, "band_gap_eV": 0.0, "magnetic_order": "none"}, "structure": {"cell": {"a": 4.829}, "sites": [["Mo", "6c", 0.25, 0, 0.5], ["Si", "2a", 0, 0, 0]], "relaxed_in": "HSEsol", "starting_structure": "a measured one from the Crystallography Open Database", "before_relaxation": {"space_group": "Pm-3n", "cell": {"a": 4.889}, "sites": [["Mo", "6c", 0.25, 0, 0.5], ["Si", "2a", 0, 0, 0]]}}, "measured": ["Measured at an unlisted temperature: a = 4.889 Å (Dopovidi Akademii Nauk Ukrains'koi RSR, Seriya A: Fiziko-Tekhnichni ta Matematichni Nauki, page 553, 1970; COD 1539541). The relaxed volume is 3.6% smaller."], "notes_on_the_results": {"notes": ["Relaxed Mo₃Si: space group Pm-3n, 8 atoms in the primitive cell, 14.08 Å³ per atom, 9.32 g/cm³", "Neighbours: Mo has 10 Mo (2 at 2.41 and 8 at 2.96 Å) and 4 Si at 2.70 Å. Si has 12 Mo at 2.70 Å [icosahedron].", "Formation energy: −0.370 eV per atom, from bcc Mo (space group Im-3m) and Si (space group Fd-3m).", "Magnetism: no moments. No lower state with moments came from a search in r²SCAN, or from a start with high spins in HSEsol.", "r²SCAN had relaxed the crystal to 14.57 Å³ per atom.", "Band gap (HSEsol): none, so it is a metal."]}, "run_times": {"this_calculation": ["r²SCAN single point, 7 runs (8 atoms): from 3 s (5×5×5 k-mesh, spin-polarised) to 14 s (864 k-points) on 4 vCPUs, summing to 48 s.", "r²SCAN relaxation (8 atoms, 500 k-points, 5 steps): 11 s on 4 vCPUs (Intel Xeon Platinum 8124M).", "HSEsol single point, 3 runs (8 atoms, 5×5×5 k-mesh): from 26 s to 42 s (spin-polarised) on 16 vCPUs (Intel Xeon), summing to 1.8 min.", "HSEsol relaxation (8 atoms, 5×5×5 k-mesh, 5 steps): 1.7 min on 16 vCPUs (AMD EPYC).", "Together these used 60 vCPU-minutes."]}}